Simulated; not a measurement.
{"formula": "KTlPb2Cl8", "space_group": "P2/m", "property": "spin–orbit splittings at the band edges", "method": {"name": "r²SCAN with spin–orbit coupling", "program": "dft", "known_error": "In our tests on 11 semiconductors with no atom heavier than tellurium, r²SCAN's split-off energies were typically 5% under the measured ones (in Carrier and Wei, arXiv:cond-mat/0403409), while its gaps are usually too narrow, and its spin splittings have had only one test against measurement (Sakano et al., arXiv:1205.3005)."}, "notes": ["The bands, and so the gap, were made self-consistent with spin–orbit coupling, with no atom moved.", "The crystal has an inversion, which with time reversal keeps every level twofold, so no band's spins are split.", "Coordinates of k are in the reciprocal axes of the conventional cell.", "The remaining notes are on the crystal's structure and ground state.", "The gap of a halide in r²SCAN+rVV10 is typically 25 to 35% too narrow, by our tests."], "values": {"r²SCAN_gap_without_the_coupling_eV": 1.71, "r²SCAN_gap_with_the_coupling_eV": 1.68, "valence_top_at": "zone-boundary point k = (0.5, 0, 0)", "conduction_bottom_at": "near k = (0.28, 0, 0.32)", "valence_spin_splitting_meV": 0, "valence_spin_splitting_coefficient_α_eV_Å": 0, "conduction_spin_splitting_meV": 0, "conduction_spin_splitting_coefficient_α_eV_Å": 0}, "structure": {"cell": {"a": 6.42, "b": 8.657, "c": 6.604, "beta": 90.6}, "sites": [["K", "1a", 0, 0, 0], ["Tl", "1b", 0, 0.5, 0], ["Pb", "2l", 0.5, 0.2524, 0.5], ["Cl", "2m", 0.2606, 0, 0.6252], ["Cl", "2n", 0.2224, 0.5, 0.6655], ["Cl", "4o", 0.2449, 0.2849, 0.1389]], "relaxed_in": "r²SCAN+rVV10", "starting_structure": "a calculated one from the Alexandria database"}, "ground_state": {"method": "r²SCAN+rVV10", "program": "dft", "energy_above_hull_meV_per_atom": 65, "magnetic_order": "none"}, "notes_on_the_results": {"notes": ["Without the coupling, neither edge is a threefold level that lies clear of the other bands, so no split-off energy is given."]}, "run_times": {"this_property": ["r²SCAN single point, 2 runs (12 atoms): 11 s (36 k-points) and 37 s (96 k-points) on 4 vCPUs (Intel Xeon).", "r²SCAN single point with band energies, 2 runs (12 atoms, 36 k-points): 6 s (bands at 40 k-points) and 7 s (bands at 89 k-points) on 16 vCPUs.", "r²SCAN single point with band energies (12 atoms, 36 k-points, bands at 35 k-points): 21 s on 4 vCPUs (Intel Xeon).", "r²SCAN+SOC single point with band energies (12 atoms, 36 k-points, with a search for the band edges over many further k-points): 15 s on 16 vCPUs (Intel Xeon).", "Together these used 12 vCPU-minutes."]}}